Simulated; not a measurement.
{"formula": "Sr2In2O5", "space_group": "C2/m", "property": "orbital make-up of the electronic states", "method": {"name": "r²SCAN, with Löwdin's projections of the states", "program": "our DFT code", "known_error": "In our tests on 61 crystals, our DFT code and VASP agreed within 0.05 eV on a centre and 1 point on a share nine times in ten, but another choice of orbitals often changes a share by 10 to 60% of itself, and typically moves a centre by 0.1 eV, or by 0.3 for an early metal's d and 0.7 for a metal's p."}, "notes": ["Our DFT code projects the states on free atoms' orbitals, made orthogonal by Löwdin's method, and our own script averages over energy, so counts and shares are approximate.", "A shell's centre is the mean energy of the middle 80% of its filled states, over all its element's atoms, and its marks are the means around their 10% and 90% points. Its count includes its share of the bonds, so a formally empty shell has one too.", "What a shell has below the lowest energy that is counted, as in the 2s bands of N, O and F, is left out, so its count can be short.", "Energies are from the valence-band top, and states are counted down to −12 eV, or −17 for In 5s. A shell may have gaps between its marks, so its centre is a mean and needn't be a level. Weight in a distant band can pull a mark far out, and the centre too.", "The shares of the highest filled and the lowest empty state are means over any states that are degenerate with them. Those within 0.3 eV can differ, since a flatter band nearby can outweigh that state.", "The empty d shell of Sr is projected on for the shares, and not for the counts.", "The d shell of Sr is wide enough to take in part of the neighbours' states, so its weight in the filled states can be too high.", "These states are calculated without spin–orbit coupling, which would split In 5p.", "The remaining notes are on the crystal's structure and ground state.", "The gap of an oxide of Zn, Cd, In or tetravalent Sn in r²SCAN is often half the real one."], "caution": "Some of these results are doubtful; see the notes after them.", "structure": {"cell": {"a": 11.621, "b": 4.124, "c": 6.694, "beta": 123.84}, "sites": [["Sr", "4i", 0.3756, 0, 0.7252], ["In", "4i", 0.1117, 0, 0.8079], ["O", "2a", 0, 0, 0], ["O", "4i", 0.122, 0, 0.4998], ["O", "4i", 0.3497, 0, 0.0836]], "relaxed_in": "r²SCAN", "starting_structure": "a calculated one from the Alexandria database"}, "values": {"filled_shells": {"In 5s": {"electrons_per_atom": 0.6, "centre_eV": -4.67, "lower_mark_eV": -5.8, "upper_mark_eV": -3.2}, "In 5p": {"electrons_per_atom": 0.8, "centre_eV": -2.7, "lower_mark_eV": -3.8, "upper_mark_eV": -1.5}, "O 2p": {"electrons_per_atom": 5.1, "centre_eV": -1.64, "lower_mark_eV": -3.8, "upper_mark_eV": -0.4}}, "shares_within_0.3_eV_of_the_valence_band_top_percent": {"O 2p": 93, "Sr 4d": 2, "In 5p": 1, "the rest": 4}, "shares_within_0.3_eV_of_the_conduction_band_bottom_percent": {"In 5s": 28, "O 2p": 14, "Sr 4d": 2, "In 5p": 2, "the rest": 55}, "shares_of_the_highest_filled_state_percent": {"O 2p": 95, "Sr 4d": 1, "the rest": 4}, "shares_of_the_lowest_empty_state_percent": {"In 5s": 28, "O 2p": 10, "Sr 4d": 1, "In 5p": 1, "the rest": 60}}, "ground_state": {"method": "r²SCAN", "program": "our DFT code", "energy_above_hull_meV_per_atom": 87, "magnetic_order": "none"}, "notes_on_the_results": {"notes": ["The rest of the states lies in shells that aren't named, such as most elements' outer s, or in no orbital, as between the atoms. At the conduction-band bottom it is so large that the named shells are a poor description. Most metals' empty p shells aren't projected on, so their neighbours' counts and shares take in part of that weight.", "The remaining notes are on the crystal's structure and ground state.", "Another structure of this formula, a measured one (COD 2002271) in space group Ima2, lies 41 meV per atom below the crystal."]}, "run_times": {"this_property": ["Our DFT code, r²SCAN single point with density of states, 2 runs (9 atoms, 7×7×7 k-mesh, 16×16×16 k-mesh for the density of states): 26 to 38 s each on 16 vCPUs (AMD EPYC).", "Of these, the runs added for the analysis of the shells (methods run: r²SCAN) used 10 vCPU-minutes.", "Of these, the runs added for the analysis of the band edges (methods run: r²SCAN) used 6.9 vCPU-minutes.", "A calculation may also rest on runs that weren't added for it."]}}